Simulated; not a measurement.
{"formula": "SrMgRh", "space_group": "I4/mmm", "property": "orbital make-up of the electronic states", "method": {"name": "r²SCAN, with Löwdin's projections of the states", "program": "our DFT code", "known_error": "In our tests on 61 crystals, our DFT code and VASP agreed within 0.05 eV on a centre and 1 point on a share nine times in ten, but another choice of orbitals often changes a share by 10 to 60% of itself, and typically moves a centre by 0.1 eV, or by 0.3 for an early metal's d and 0.7 for a metal's p."}, "notes": ["Our DFT code projects the states on free atoms' orbitals, made orthogonal by Löwdin's method, and our own script averages over energy, so counts and shares are approximate.", "A shell's centre is the mean energy of the middle 80% of its filled states, over all its element's atoms, and its marks are the means around their 10% and 90% points. Its count includes its share of the bonds, so a formally empty shell has one too.", "Energies are from the Fermi level, and states are counted down to −12 eV. A shell may have gaps between its marks, so its centre is a mean and needn't be a level. Weight in a distant band can pull a mark far out, and the centre too.", "Densities of states are of both spins, and are converged to about 5%, except beside narrow peaks and in dips. Those at the Fermi level are averaged over about 0.1 eV, so beside a steep edge they take in its tail.", "The rest of the states lies in shells that aren't named, such as most elements' outer s, or in no orbital, as between the atoms. Most metals' empty p shells aren't projected on, so their neighbours' counts and shares take in part of that weight.", "The empty d shell of Sr is projected on for the shares, and not for the counts.", "The d shell of Sr is wide enough to take in part of the neighbours' states, so its weight at the Fermi level can be too high."], "caution": "The crystal's structure or ground state is in some doubt; see the notes after the results.", "values": {"filled_shells": {"Rh 4d": {"electrons_per_atom": 9.1, "centre_eV": -1.62, "lower_mark_eV": -2.5, "upper_mark_eV": -0.9}}, "states_at_the_fermi_level_per_eV_per_atom": 0.45, "mean_states_per_eV_per_atom_in_ranges_from_the_fermi_level": {"−1.5 to 0 eV": 1.23, "−0.3 to 0 eV": 0.45, "0 to 0.3 eV": 0.51, "0 to 1.5 eV": 0.48}, "shares_at_the_fermi_level_percent": {"Sr 4d": 36, "Rh 4d": 26, "the rest": 38}, "states_at_the_fermi_level_per_eV_per_atom_of_its_element": {"Sr 4d": 0.48, "Rh 4d": 0.35}}, "structure": {"cell": {"a": 4.25, "c": 16.15}, "sites": [["Sr", "4e", 0, 0, 0.1717], ["Mg", "4c", 0, 0.5, 0], ["Rh", "4e", 0, 0, 0.4001]], "relaxed_in": "r²SCAN", "starting_structure": "a calculated one from the Alexandria database"}, "ground_state": {"method": "r²SCAN", "program": "our DFT code", "energy_above_hull_meV_per_atom": 46, "magnetic_order": "none"}, "notes_on_the_results": {"notes": ["Within 1.5 eV of the Fermi level the density of states, per eV and atom and averaged over about 0.1 eV, is highest (2.65) at −1.40 eV. It stays above half of that from −2.33 to −0.93 eV, which reaches beyond those 1.5 eV. Within 1.5 eV of the Fermi level it is lowest (0.32) at +0.45 eV.", "The remaining notes are on the crystal's structure and ground state.", "Another structure of this formula, one from Alexandria in space group P4/nmm, lies 16 meV per atom below the crystal."]}, "run_times": {"this_property": ["Our DFT code, r²SCAN single point with density of states, 2 runs (6 atoms, 9×9×9 k-mesh, 16×16×16 k-mesh for the density of states): 25 to 28 s each on 16 vCPUs (Intel Xeon).", "Of these, the runs added for the analysis of the shells (methods run: r²SCAN) used 7.5 vCPU-minutes.", "Of these, the runs added for the analysis of the Fermi level (methods run: r²SCAN) used 6.7 vCPU-minutes.", "A calculation may also rest on runs that weren't added for it."]}}